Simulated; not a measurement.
{"kind": "a ferroelectric domain wall's energy and its barrier to moving", "material": "GaP", "phase": "wurtzite (P6₃mc), whose non-polar parent has flat hexagonal layers. That phase is assumed, and needn't be the stable one, nor switch in practice", "condition": "a bulk crystal strained across its polar axis, by −3% in both directions, with c relaxed, as in a film", "wall": "180° wall on (11-20), the armchair inversion boundary", "method": "Plane-wave PAW DFT at 0 K, with no applied field and no zero-point energy, in our DFT code, whose builds are named with the runs below. The main method is r²SCAN+rVV10, on whose forces the structures were relaxed. The periodic cell has 60 sites and two walls, and is 28 Å long. Its first two vectors are the single domain's, and its third was free, under that domain's own stress, so that the energies are enthalpies. The two domains were joined at a plane and relaxed, from 3 starts. The learned potential PET-MAD then relaxed 15 shaken or shifted copies of one wall, and found no other low form that passed our tests. The step is a climbing elastic band of 7 images, on which one wall moves by 1.86 Å to its next like place, everywhere at once. PET-MAD relaxed 4 starting paths, and DFT 2 of them, with steps that the potential proposed. All that was done again in r²SCAN and PBEsol, each from its own relaxed crystal. The values in LDA and HSE06 are single points on the main method's structures, stretched to each one's own lattice, which tend to agree better than separate relaxations would. Our DFT code's energies are on a 3×3×1 k-mesh through Γ, where the relaxations had it shifted, at a cutoff of 360 eV (300 in HSE06). Its search for lower electronic states was on for each of those points, which were closed shells, without spin. A real wall moves far more easily, by small nuclei and with the help of heat.", "numerical_checks": "In a few early wurtzites and PbTiO₃, VASP's wall energies and barriers on the same structures lay within 3% of these. In 19 walls a search three times as wide changed no energy by over 0.1%, and lowered no barrier by over 3.4 mJ/m² (7%). In short cells of 17 wurtzites and PbTiO₃ the RPA's wall energies lay 3 to 14% over r²SCAN's, and its barriers within 9%. In AgI, CuI and CuBr its energies were 25 to 290% higher, and its barriers up to 41%. In nine fluorites its energies lay within 3%, but for the Pbca wall's, which were about 10 mJ/m² (35 to 71%) lower, and its barriers were up to 54% higher. In longer cells GaN's values moved by under 1%, and the energy and barrier of PbTiO₃'s 90° wall by 1.5 and 11%.", "series": ["The 180° wall on (11-20), the armchair inversion boundary, in bulk GaP that is strained across its polar axis, changing the biaxial strain"], "lab_check": "No measured barrier or binding energy was found, nor any directly measured wall energy, so those are unchecked. The main method met five of six marks on walls' structure and gap, which were set beforehand. At GaN's (10-10) wall one domain's Ga layers lie 7.5 pm along c from the other's N layers, against a measured 8 ± 1 (7% less), and the wall expands by 4.7 pm, against 0 ± 4, which is the miss (1.7% of the planes' spacing; Labat et al., doi:10.1021/acsnano.5b03857). That plane is lower than (11-20), as is seen. The gap there is unchanged within 0.4%, where luminescence suggests a fall of 0.55% (arXiv:1607.04036). That met its mark only barely, so small changes of a gap shouldn't be trusted. In GaN with 31% Sc, the steps between facing columns are 2% larger for the metals, and 15% smaller for N, than those imaged in a film that its authors modelled at that share (arXiv:2312.08645).", "wall_energy_mJ_per_m2": {"r²SCAN+rVV10": 381.3, "r²SCAN": 356.5, "PBEsol": 338.9, "LDA": 366.5, "HSE06": 340.6}, "barrier_to_one_step_mJ_per_m2": {"r²SCAN+rVV10": 344.9, "r²SCAN": 344.3, "PBEsol": 332.5, "LDA": 348.8, "HSE06": 345.4}, "agreement": "The methods agree on the sign of the wall's energy, and span 11% of the largest value. The methods agree on the sign of the barrier, and span 5% of the largest value.", "frame": "The wall lies in the xy plane, with the domain A above it and B below, and a step moves it upwards, so that B grows. From the non-polar parent, A's cations are shifted against its anions towards +x, and B's towards −x, and at a 90° wall both towards +z as well. A row is a line of atoms along x.", "in_r²SCAN+rVV10": {"single_domain": {"lattice_Å": {"a": 3.716, "c": 6.395}, "tensile_stress_GPa": {"a": -7.2, "c": 0.0}, "change_of_polarisation_as_the_wall_passes_by_Berry_phases_µC_per_cm2": 201.4}, "expansion_across_the_wall_pm": 8, "offset_of_A's_cation_lattice_from_B's_along_x_and_y_pm": [99, 0], "rows_across_the_wall": {"columns": "element, height above the wall (Å), shift along x (Å) from the middle of its three anions in the basal plane and the two along c", "rows": ["Ga -6.5 -0.847", "Ga -6.5 -0.847", "Ga -4.6 -0.852", "Ga -4.6 -0.852", "Ga -2.8 -0.863", "Ga -2.8 -0.863", "Ga -0.9 -0.710", "Ga -0.9 -0.710", "Ga 0.9 0.710", "Ga 0.9 0.710", "Ga 2.8 0.863", "Ga 2.8 0.863", "Ga 4.6 0.852", "Ga 4.6 0.852", "Ga 6.5 0.848", "Ga 6.5 0.848"]}, "bonds_and_charges": {"about": "An ion's neighbours are the counter-ions within 1.27 times the mean of its three shortest bonds.", "in_a_domain": {"Ga": {"ions_by_number_of_neighbours": {"4": 2}, "shortest_mean_longest_bond_Å": [2.307, 2.318, 2.35], "least_and_most_Bader_charge": [0.93, 0.93]}, "P": {"least_and_most_Bader_charge": [-0.93, -0.93]}}, "within_2.9_Å_of_the_wall": {"Ga": {"ions_by_number_of_neighbours": {"4": 8}, "shortest_mean_longest_bond_Å": [2.278, 2.308, 2.348], "least_and_most_Bader_charge": [0.93, 0.93]}, "P": {"least_and_most_Bader_charge": [-0.94, -0.92]}}, "the_same_at_the_top_of_the_step": {"Ga": {"ions_by_number_of_neighbours": {"3": 1, "4": 5}, "shortest_mean_longest_bond_Å": [2.261, 2.301, 2.387], "least_and_most_Bader_charge": [0.92, 0.95]}, "P": {"least_and_most_Bader_charge": [-1.03, -0.91]}}}, "step": {"wall's_area_in_the_cell_Å2": 41.2, "images'_energies_meV": [0, 66, 550, 881, 597, 881, 553, 68, 0], "share_of_the_step's_dipole_by_formal_charges": [0.0, 0.02, 0.14, 0.29, 0.49, 0.7, 0.85, 0.98, 1.0], "furthest_move": "Ga, by 1.00 Å", "order": "The cell's 2 moving rows go one after another."}}, "in_r²SCAN": {"lattice_Å": {"a": 3.727, "c": 6.409}, "tensile_stress_GPa": {"a": -7.1, "c": 0.0}, "change_of_polarisation_as_the_wall_passes_by_Berry_phases_µC_per_cm2": 199.8}, "in_PBEsol": {"lattice_Å": {"a": 3.718, "c": 6.396}, "tensile_stress_GPa": {"a": -6.7, "c": 0.0}, "change_of_polarisation_as_the_wall_passes_by_Berry_phases_µC_per_cm2": 201.2}, "band_edges": {"about": "On the k-mesh, with the potentials lined up in the middles of the domains.", "r²SCAN+rVV10": {"gap_of_a_single_domain_eV": 1.61, "gap_of_the_cell_with_walls_eV": 1.658, "shifts_of_its_valence_and_conduction_edges_eV": [-0.03, 0.02]}, "HSE06": {"gap_of_a_single_domain_eV": 2.103, "gap_of_the_cell_with_walls_eV": 2.162, "shifts_of_its_valence_and_conduction_edges_eV": [-0.03, 0.03]}}, "structure_in_r²SCAN+rVV10": {"about": "The atoms within 5.5 Å of the plane where the domains were joined, in Å.", "cell": [[6.395, 0.0, 0.0], [0.0, 6.437, 0.0], [0.0, 3.214, 28.026]], "atoms": ["Ga -0.586 2.044 -4.682", "Ga 2.612 4.180 -4.682", "P 0.264 4.188 -4.678", "P 3.461 2.036 -4.678", "Ga -0.592 5.273 -2.828", "Ga 2.605 0.951 -2.828", "P 0.275 0.964 -2.833", "P 3.472 5.260 -2.833", "Ga -0.584 2.072 -1.020", "Ga 2.614 4.151 -1.020", "P 0.266 4.186 -1.001", "P 3.464 2.038 -1.000", "Ga 0.410 5.290 1.029", "Ga 3.608 0.933 1.029", "P -0.439 0.967 1.009", "P 2.758 5.256 1.009", "Ga 0.419 2.053 2.836", "Ga 3.617 4.169 2.836", "P -0.448 4.182 2.842", "P 2.750 2.041 2.842", "Ga 0.413 5.261 4.691", "Ga 3.610 0.961 4.691", "P -0.437 0.968 4.686", "P 2.761 5.254 4.686"]}, "run_times": ["r²SCAN+rVV10 relaxation of the unit cell in our DFT code, with starts or steps proposed by the learned potential PET-MAD, and its Berry phases, 2 runs (4 atoms): 29 to 64 s each on 8 vCPUs (AMD EPYC, Intel Xeon).", "r²SCAN+rVV10 relaxations and elastic bands of a clean wall in our DFT code, with starts or steps proposed by the learned potential PET-MAD (60 atoms): 1,464 s on 16 vCPUs (AMD EPYC).", "r²SCAN+rVV10 single points in our DFT code, with a search for lower electronic states (60 atoms): 32 s on 16 vCPUs (AMD EPYC).", "LDA relaxation of the unit cell in our DFT code, with starts or steps proposed by the learned potential PET-MAD, and its Berry phases, 2 runs (4 atoms): 23 to 89 s each on 8 vCPUs (AMD EPYC, Intel Xeon).", "LDA single points in our DFT code, with a search for lower electronic states (60 atoms): 41 s on 16 vCPUs (Intel Xeon).", "HSE06 relaxation of the unit cell in our DFT code, with starts or steps proposed by the learned potential PET-MAD, 2 runs (4 atoms): 19 to 53 s each on 8 vCPUs (AMD EPYC, Intel Xeon).", "HSE06 single points in our DFT code, with a search for lower electronic states (60 atoms): 538 s on 16 vCPUs (AMD EPYC).", "r²SCAN relaxation of the unit cell in our DFT code, with starts or steps proposed by the learned potential PET-MAD, and its Berry phases, 2 runs (4 atoms): 24 to 69 s each on 8 vCPUs (AMD EPYC, Intel Xeon).", "r²SCAN relaxations and elastic bands of a clean wall in our DFT code, with starts or steps proposed by the learned potential PET-MAD (60 atoms): 648 s on 16 vCPUs (AMD EPYC).", "r²SCAN single points in our DFT code, with a search for lower electronic states (60 atoms): 42 s on 16 vCPUs (Intel Xeon).", "PBEsol relaxation of the unit cell in our DFT code, with starts or steps proposed by the learned potential PET-MAD, and its Berry phases, 2 runs (4 atoms): 20 to 27 s each on 8 vCPUs (AMD EPYC).", "PBEsol relaxations and elastic bands of a clean wall in our DFT code, with starts or steps proposed by the learned potential PET-MAD (60 atoms): 546 s on 16 vCPUs (AMD EPYC).", "PBEsol single points in our DFT code, with a search for lower electronic states (60 atoms): 46 s on 16 vCPUs (Intel Xeon)."]}